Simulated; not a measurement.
{"title": "A matched pair for the selective deposition of Ru: Ru(C₆H₆)(chd), with no inhibitor, on oxidised Cu and on SiO₂", "precursor": "Ru(C₆H₆)(chd) [(benzene)(1,3-cyclohexadiene)ruthenium]", "co-reactant": "H₂ [hydrogen]", "series": ["Selective deposition: Ru(C₆H₆)(chd) [(benzene)(1,3-cyclohexadiene)ruthenium], with no inhibitor, on two surfaces. The first is each member in turn, and the second is amorphous SiO₂ with 4.1 OH per nm²", "Selective deposition: each precursor, with no inhibitor, on two surfaces. The first is Cu₂O(100) with 5.6 bridging OH per nm² (a model of copper's native oxide), and the second is amorphous SiO₂ with 4.1 OH per nm²"], "method": "Plane-wave PAW DFT, on periodic slabs. Learned potentials quenched any glass and proposed the poses and paths, and r²SCAN+rVV10 refined the lowest, so it gives the structures, bond lengths and charges. The other functionals' energies are single points on those structures, with hybrids only where the slab has a gap. A lower pose or path may exist, and only a few sorts of first reaction were searched.", "known_errors": "Such calculations failed our test of whether they predict a measured selectivity. A kinetic rule, which we fixed beforehand, turned their energies into a call of growth on one surface, on the other, or with no selectivity. It was right for 22 of 50 published cases (44%), where always saying “no selectivity” is right for 25. Of the 25 selective cases it got 6 and had 3 backwards, and it called 9 of the other 25 selective. Where all the functionals agreed it was right for 19 of 38. On 24 further cases it got 11, as does that same guess. This tests the slabs, the energies and that rule together, and says nothing of any one energy's accuracy. The simpler comparisons of rates that are given here weren't tested themselves, and neither they nor the methods' agreement should be read as a forecast of whether or where a film grows. Each surface is one small, ideal patch, which is taken to stay as it is. A rate is that of the most reactive site that was found, however scarce, so a face with few such sites can seem as reactive as one with many. Steps, grain boundaries, dirt, later reactions, the precursor's decomposition in the gas and the growth of nuclei are left out, so a ratio of first steps' rates isn't a film's selectivity. This method's transition states missed our check against measurements: r²SCAN+rVV10 put 18 of 19, mostly of small molecules on silicon and metals, lower against the gas than experiments do, and was off by 0.38 eV on average (76% of their mean size, or 3.7 decades in a rate at 250 °C), and rev-vdW-DF2 by 0.30 eV (59%). A second check judged r²SCAN+rVV10's mean errors by pass marks that we fixed beforehand. Its measurements are mostly of small molecules, and its desorptions mostly of weakly bound ones, near 200 K. The 55 free-energy barriers to desorption from metals were 22% off, mostly too high, which passes, but is no better than guessing one value for all (rev-vdW-DF2 was 30% off, mostly too low, and misses). Without Au and Ag r²SCAN+rVV10's error is 32%, which would miss. The 31 on bare oxides and graphite were 18% off, which passes (rev-vdW-DF2 was 29% off, and misses). The 20 prefactors of desorption were 1.5 decades off, mostly too high, which only just passes, but is no better than guessing one value for all. The 16 free-energy barriers to a first reaction on metals were 26% off, mostly too low, which misses (rev-vdW-DF2 was 26% off, mostly too low, and misses). The 14 free-energy barriers to a layer's decomposition on metals were 51% off, mostly too high, which misses, and is no better than guessing one value for all (rev-vdW-DF2 was 50% off, and misses). The worst was four times too high, in a perfect layer that left its fragments no free site, and 3 more layers gave no value. The 10 chances that a precursor reacts at a collision were 4.2 decades off, too high in 8, which misses, and is no better than guessing one value for all (rev-vdW-DF2 was 4.0 decades off, too high in 8, and misses). About half of those references are our estimates from the dose that saturates a face, whereas the calculation is for its best site. The 12 chances that H₂ or CH₄ reacts at a collision with a metal were 1.6 decades off, too high in 12, which passes (rev-vdW-DF2 was 1.0 decades off, too high in 10, and passes). The 43 full layers' densities were 27% off, which misses. On metals the outcome was right for 42 of 43 molecules that react on heating, and 18 of 27 that leave whole, which misses. Another 5 of its slowest cases hadn't ended. No rate was checked for a precursor of Mo, Ru or Hf, on a native oxide, or for any precursor on a layer. The SiO₂ slab isn't in its lowest form. The values here count from the slab as it was prepared, unless they say otherwise.", "definitions": "Energies are electronic ones, in eV, with no zero-point term. A binding energy, a top and a reaction energy count from the surface and the molecule apart, and are negative where they lie lower. A reaction's top is its highest saddle, or what stands in for one, and its products may lie higher still. Its barrier is that top above the whole molecule's bound state, as it's given. No barrier was searched between that state and the gas or a path's start, so the desorption barrier is taken as the binding's size. A reaction's values are those of the site where its path was followed, and its product may lie lower at another. A table of the fastest reaction's rates takes each method's own fastest at each temperature. A star marks what is bound to the surface, and ·H a molecule or ligand that has taken up a hydrogen.", "rates": {"about": "Rates are by transition-state theory, from each named method's energies on r²SCAN+rVV10's structures, with a value for each temperature. The spread is the range of the methods' logarithms. rev-vdW-DF2 and optB88-vdW are close kin, so their agreement shows little. Gases are ideal, with their translation, rigid rotation, symmetry number and spin. Calculated vibrations are r²SCAN+rVV10's harmonic ones, of the whole molecule and of the surface's light atoms that it engages. A small imaginary one counts as real, and any under 50 cm⁻¹ is raised to that. Estimated vibrations come from a rule of ours, which turns a gas's rigid motions into soft vibrations and is fitted to calculated ones, so their prefactors are only typical ones. On 919 calculated states, most of them outside that fit, it misses the free energy's thermal part by 12% on average (about 13-fold in a rate at 280 °C), and by far more with bulky ligands, so it's shifted to match a like calculated state where there is one. Where H₂ meets a precursor's fragment, the estimate for a top or an added product is instead the median of the like calculated ones, which misses those by 7% on average. Every site is taken to cover 0.2 nm², to match the calculated one, to ignore its neighbours and to trap each molecule that strikes it while it's empty. Desorption follows from that by detailed balance. “At once” marks a constant over kT/h, about 10¹³ s⁻¹, where this theory fails and no spread is given. A reaction's rate is how fast an unreacted site is converted for good, if that were its only reaction. A product can fall back until its by-product leaves, or until a further step uses it up, which is assumed to take a second. Only the time that a site spends unreacted is counted, so a rate can exceed that step's. The rate includes the wait for a molecule, so it can't exceed the collisions, and methods that all reach that limit may still differ on the barrier. Tunnelling, other conformers and a weakly bound molecule's free gliding are left out, so the spread isn't the whole error. These are single steps on an ideal face, and not rates of growth.", "celsius": [150, 250, 350], "pressures_Pa": {"precursor": 10, "co-reactant": 100}}, "surfaces": {"oxidised Cu": {"is": "Cu₂O(100) with 5.6 bridging OH per nm² (a model of copper's native oxide)", "note": "A real native oxide is disordered, can have Cu(II) at its top, and has the metal beneath it. This slab has none of those, and no Cu that lacks a bond.", "slab's_band_edges_from_the_vacuum_eV": {"r²SCAN+rVV10": {"highest_filled": -4.16, "lowest_empty": -3.0}, "HSE06-D3(BJ)": {"highest_filled": -4.9, "lowest_empty": -2.51}}}, "SiO₂": {"is": "amorphous SiO₂ with 4.1 OH per nm²", "note": "This is one patch of 1.5 nm² of one glass, whose sites differ from each other and from other patches'. It has strained small rings, and hollows about 5 Å deep.", "slab's_band_edges_from_the_vacuum_eV": {"r²SCAN+rVV10": {"highest_filled": -8.15, "lowest_empty": -1.93}, "HSE06-D3(BJ)": {"highest_filled": -9.09, "lowest_empty": -1.75}}}}, "precursor_on_the_clean_surfaces": {"oxidised Cu": {"cell": "1.43 nm², 120 atoms before the gas, 1×1 k-points and 540 eV", "whole_molecule": {"held_by": "no bond or hydrogen bond, going by distances", "shortest_distances_Å": {"its H to the face's Cu": 2.43}, "its_most_stretched_bond": "Ru–C, by 4%", "bader_charge_of_the_bound_molecule_e": 0.0, "binding_energy_eV": {"r²SCAN+rVV10": -0.99, "rev-vdW-DF2": -0.74, "optB88-vdW": -0.97, "HSE06-D3(BJ)": -1.07, "spread": "0.33 eV (33%)"}, "vibrations": "calculated", "desorption": {"log10_prefactor_per_second_at_250_C": 17.5, "log10_rate_constant_per_second": {"r²SCAN+rVV10": [6.9, 9.0, 10.3], "rev-vdW-DF2": [9.9, 11.4, 12.4], "optB88-vdW": [7.2, 9.2, 10.5], "HSE06-D3(BJ)": [6.0, 8.2, 9.7], "spread": [3.9, 3.2, 2.7]}}}, "fastest_reaction_by_r²SCAN+rVV10_at_250_C": {"equation": "Ru(C₆H₆)(chd) → C₁₂H₁₃Ru* + H*, by C–H scission, and then H₂O leaves to the gas, taking the face's OH with it", "doubts": ["Some of these results are doubtful; see the notes after them."], "sort": "scission of one of its C–H bonds", "lengths_at_its_top_Å": {"C–H, parting": 1.29, "H–O, forming": 1.4, "C–Cu, forming": 1.97}, "barrier_eV": {"r²SCAN+rVV10": 1.58, "rev-vdW-DF2": 1.51, "optB88-vdW": 1.58, "HSE06-D3(BJ)": 1.7, "spread": "0.19 eV (12%)"}, "reaction_energy_with_the_by_product_in_the_gas_eV": {"r²SCAN+rVV10": -0.25, "rev-vdW-DF2": -0.03, "optB88-vdW": -0.14, "HSE06-D3(BJ)": -0.32, "spread": "0.29 eV (116%)"}, "desorption_barrier_of_the_by_product_eV": {"r²SCAN+rVV10": 0.72, "rev-vdW-DF2": 0.61, "optB88-vdW": 0.67, "HSE06-D3(BJ)": 0.64, "spread": "0.11 eV (15%)"}, "vibrations": "calculated", "log10_prefactor_per_second_at_250_C": 13.3, "notes_on_the_results": {"doubts": ["Its by-product was taken away and the rest relaxed. A short scan of any bond that held it met nothing harder than the reaction itself, but no saddle was searched for, so the rate is an upper limit.", "Its reaction energy is that of a lower form of the product, to which no way was calculated."]}}, "log10_rate_of_the_fastest_reaction_per_site_per_second": {"r²SCAN+rVV10": [-6.7, -5.5, -4.7], "rev-vdW-DF2": [-8.8, -7.2, -6.1], "optB88-vdW": [-6.9, -5.7, -4.8], "HSE06-D3(BJ)": [-7.1, -5.9, -5.0], "spread": [2.1, 1.7, 1.4]}, "other_reactions": [{"equation": "O–H* + Ru(C₆H₆)(chd) → O–Ru(C₆H₆)(chd·H)*", "r²SCAN+rVV10": {"reaction_energy_eV": -0.42}, "notes_on_the_results": {"doubts": ["At 250 °C its product mostly falls back."]}}, {"equation": "O–H* + Ru(C₆H₆)(chd) → O–Ru(chd)(C₆H₆·H)*", "doubts": ["Its top is the highest structure on the lowest way through all that DFT's search calculated, and may be no true saddle.", "Some of these results are doubtful; see the notes after them."], "r²SCAN+rVV10": {"reaction_energy_eV": 0.01}, "notes_on_the_results": {"doubts": ["At 250 °C its product mostly falls back.", "A stretch of that way, between two like minima, has no located saddle, and a higher one may lie there."]}}, {"equation": "Ru(C₆H₆)(chd) → Ru(C₆H₆)* + chd", "doubts": ["Some of these results are doubtful; see the notes after them."], "r²SCAN+rVV10": {"reaction_energy_with_the_by_product_in_the_gas_eV": 1.57}, "notes_on_the_results": {"doubts": ["Its top is a constrained structure, and no saddle."]}}]}, "SiO₂": {"cell": "1.45 nm², 101 atoms before the gas, 1×1 k-points and 540 eV", "whole_molecule": {"held_by": "no bond or hydrogen bond, going by distances", "shortest_distances_Å": {"its C to the face's H": 2.11}, "bader_charge_of_the_bound_molecule_e": 0.08, "binding_energy_eV": {"r²SCAN+rVV10": -1.08, "rev-vdW-DF2": -0.96, "optB88-vdW": -1.28, "HSE06-D3(BJ)": -1.19, "ωB97M-V": -1.16, "spread": "0.32 eV (30%)"}, "vibrations": "calculated", "desorption": {"log10_prefactor_per_second_at_250_C": 17.9, "log10_rate_constant_per_second": {"r²SCAN+rVV10": [6.6, 8.8, 10.2], "rev-vdW-DF2": [8.0, 9.9, 11.2], "optB88-vdW": [4.2, 6.8, 8.6], "HSE06-D3(BJ)": [5.3, 7.7, 9.3], "ωB97M-V": [5.6, 8.0, 9.6], "spread": [3.8, 3.1, 2.6]}}}, "fastest_reaction_by_r²SCAN+rVV10_at_250_C": {"equation": "O–H* + Ru(C₆H₆)(chd) → O–Ru(C₆H₆)(chd·H)*", "doubts": ["Its top is the highest structure on the lowest way through all that DFT's search calculated, and may be no true saddle.", "Some of these results are doubtful; see the notes after them."], "sort": "addition of the face's O–H to its chd ligand and its Ru", "lengths_at_its_top_Å": {"O–H, parting": 1.34, "H–C, forming": 1.45, "Ru–O, forming": 3.23}, "bader_charge_of_the_gas's_atoms_at_its_end_e": 0.79, "barrier_eV": {"r²SCAN+rVV10": 0.31, "rev-vdW-DF2": 0.26, "optB88-vdW": 0.26, "HSE06-D3(BJ)": 0.36, "ωB97M-V": 0.37, "spread": "0.11 eV (35%)"}, "reaction_energy_eV": {"r²SCAN+rVV10": -1.37, "rev-vdW-DF2": -1.22, "optB88-vdW": -1.64, "HSE06-D3(BJ)": -1.33, "ωB97M-V": -1.46, "spread": "0.42 eV (31%)"}, "vibrations": "calculated", "log10_prefactor_per_second_at_250_C": 12.4, "notes_on_the_results": {"doubts": ["An approximate top stands in for its transition state, so its rate is rough. By r²SCAN+rVV10 at 250 °C its product mostly falls back, so its rate rests on the assumed further step, and would be higher if that is quicker."]}}, "log10_rate_of_the_fastest_reaction_per_site_per_second": {"r²SCAN+rVV10": [0.0, -3.0, -4.9], "rev-vdW-DF2": [-1.8, -4.4, -6.1], "optB88-vdW": [2.8, -0.4, -2.7], "HSE06-D3(BJ)": [-0.6, -3.3, -5.2], "ωB97M-V": [1.1, -2.0, -4.2], "spread": [4.6, 4.0, 3.4]}, "other_reactions": [{"equation": "O–H* + Ru(C₆H₆)(chd) → O–Ru(chd)(C₆H₆·H)*", "doubts": ["Some of these results are doubtful; see the notes after them."], "r²SCAN+rVV10": {"reaction_energy_eV": -0.51}, "notes_on_the_results": {"doubts": ["At 250 °C its product mostly falls back.", "Another proposed path, which might be lower, came to nothing in DFT.", "A path with a saddle 0.33 eV lower was passed over, for its poorer product or its other stages.", "Its reaction energy is that of a lower form of the product, to which no way was calculated."]}}, {"equation": "Ru(C₆H₆)(chd) → Ru(C₆H₆)* + chd, with further changes of bonds", "doubts": ["Its rate, and any one energy for its whole equation, let the by-product leave as the product takes its settled form, which has more bonds to the face. No barrier to that was searched for, so the rate is an upper limit."], "r²SCAN+rVV10": {"reaction_energy_with_the_by_product_in_the_gas_eV": 1.05}, "notes_on_the_results": {"doubts": ["Bonds other than its own changed too, and the energies include that."]}}]}}, "co_reactant_on_the_clean_surface": {"oxidised Cu": {"cell": "1.43 nm², 120 atoms before the gas, 1×1 k-points and 540 eV", "whole_molecule": {"held_by": "no bond or hydrogen bond, going by distances", "shortest_distances_Å": {"its H to the face's Cu": 3.04}, "bader_charge_of_the_bound_molecule_e": -0.01, "binding_energy_eV": {"r²SCAN+rVV10": -0.09, "rev-vdW-DF2": -0.07, "optB88-vdW": -0.09, "HSE06-D3(BJ)": -0.1, "spread": "0.03 eV"}, "vibrations": "calculated", "desorption": {"log10_prefactor_per_second_at_250_C": 12.2, "log10_rate_constant_per_second": {"r²SCAN+rVV10": [12.2, 12.3, 12.2], "rev-vdW-DF2": [12.5, 12.4, 12.4], "optB88-vdW": [12.2, 12.2, 12.2], "HSE06-D3(BJ)": [12.1, 12.1, 12.1], "spread": [0.4, 0.3, 0.3]}}}, "fastest_reaction_by_r²SCAN+rVV10_at_250_C": {"equation": "OH* + H₂ → H* + H₂O", "sort": "condensation of its H–H with the face's O–H group", "lengths_at_its_top_Å": {"H–H, parting": 0.88, "H–O, forming": 1.52, "Cu–H, forming": 1.6}, "barrier_eV": {"r²SCAN+rVV10": 1.02, "rev-vdW-DF2": 1.06, "optB88-vdW": 1.12, "HSE06-D3(BJ)": 1.07, "spread": "0.10 eV (10%)"}, "reaction_energy_with_the_by_product_in_the_gas_eV": {"r²SCAN+rVV10": 0.1, "rev-vdW-DF2": 0.08, "optB88-vdW": 0.18, "HSE06-D3(BJ)": 0.02, "spread": "0.16 eV (160%)"}, "desorption_barrier_of_the_by_product_eV": "The products lie under 0.1 eV higher apart than where the path ended, which may be a strained state.", "vibrations": "calculated", "log10_prefactor_per_second_at_250_C": 10.5}, "log10_rate_of_the_fastest_reaction_per_site_per_second": {"r²SCAN+rVV10": [-7.4, -5.2, -3.7], "rev-vdW-DF2": [-8.1, -5.8, -4.2], "optB88-vdW": [-8.5, -6.1, -4.4], "HSE06-D3(BJ)": [-7.8, -5.5, -4.0], "spread": [1.1, 0.9, 0.7]}, "other_reactions": [{"equation": "H₂ → H* + H*", "doubts": ["Some of these results are doubtful; see the notes after them."], "notes_on_the_results": {"doubts": ["At 250 °C its product mostly falls back.", "A stretch of its way has no located saddle, and a higher one may lie there.", "A path with a saddle 0.29 eV lower was passed over, for its poorer product or its other stages."]}}]}}, "co_reactant_on_what_the_precursor_leaves_at_250_C": {"oxidised Cu": {"the_fragment": "It's the product of Ru(C₆H₆)(chd) → C₁₂H₁₃Ru* + H*, by C–H scission, and then H₂O leaves to the gas, taking the face's OH with it. The fragment is taken as given. By r²SCAN+rVV10 at 250 °C and 10 Pa it forms at 10^-5.5 s⁻¹ for each site. That first reaction has doubts of its own. An atom that is called the face's may be the fragment's.", "cell": "1.43 nm², 144 atoms before the gas, 1×1 k-points and 540 eV", "whole_molecule": {"held_by": "no bond or hydrogen bond, going by distances", "shortest_distances_Å": {"its H to the face's O": 2.51}, "bader_charge_of_the_bound_molecule_e": 0.0, "binding_energy_eV": {"r²SCAN+rVV10": -0.1, "rev-vdW-DF2": -0.1, "optB88-vdW": -0.12, "HSE06-D3(BJ)": -0.12, "spread": "0.02 eV (20%)"}, "vibrations": "calculated", "desorption": {"log10_rate_constant_per_second": {"r²SCAN+rVV10": ["at once", "at once", "at once"], "rev-vdW-DF2": ["at once", "at once", "at once"], "optB88-vdW": [12.8, 12.9, 13.0], "HSE06-D3(BJ)": [12.8, 12.9, 12.9]}}}, "fastest_reaction_by_r²SCAN+rVV10_at_250_C": {"equation": "Ru(chd)(C₆H₅)* + H₂ → Ru(C₆H₅)(H₂)* + chd, with the co-reactant's H–H bond parted", "doubts": ["Where a top has no imaginary vibration, its softest one is taken as the reaction's.", "Some of these results are doubtful; see the notes after them."], "sort": "displacement of the fragment's chd", "lengths_at_its_top_Å": {"Ru–C, parting": 3.74, "Ru–H, forming": 1.6}, "barrier_eV": {"r²SCAN+rVV10": 1.22, "rev-vdW-DF2": 1.31, "optB88-vdW": 1.18, "HSE06-D3(BJ)": 1.27, "spread": "0.13 eV (11%)"}, "reaction_energy_with_the_by_product_in_the_gas_eV": {"r²SCAN+rVV10": 1.22, "rev-vdW-DF2": 1.22, "optB88-vdW": 1.25, "HSE06-D3(BJ)": 1.26, "spread": "0.04 eV (3%)"}, "desorption_barrier_of_the_by_product_eV": {"rev-vdW-DF2": 0.64, "optB88-vdW": 0.82, "HSE06-D3(BJ)": 0.86}, "vibrations": "calculated", "log10_prefactor_per_second_at_250_C": 12.2, "notes_on_the_results": {"doubts": ["A stretch of its way has no located saddle, and a higher one may lie there.", "Its top has no imaginary vibration among the atoms that were moved, so it's very flat, or needs more of the face to move.", "One of its bonds parts where no saddle was located, so its saddle is that of another stage.", "Its saddle is very loose, or another motion's."]}}, "other_reactions": [{"equation": "Ru(chd)(C₆H₅)* + H₂ → RuH(C₆H₅)(chd·H)*", "no_result": "DFT followed it, but its top, its product or its rate was unsound, so its values are left out. As calculated it wasn't clearly faster than those that are given, though it might be."}]}}, "comparison": {"about": "These are calculated steps on ideal slabs, and no forecast of whether or where a film grows, even where the methods agree. A rule that we built on such steps called 22 of 50 published cases of selective deposition rightly (44%), where always saying “no selectivity” gets 25. What follows comes from the same states as the rates above. The precursor's uptake is how often an empty site gains it for at least a second. Where the bound molecule stays that long, every collision is assumed to count, less any that a calculated saddle before that state turns back. Otherwise it's the collisions times the chance of its likeliest reaction that leaves its central atom there. It has a range where a product can fall back or carry that atom off, or where the whole molecule, if it ignored its neighbours, would fill most sites but leaves within a second, as the further step that uses that state up takes a second or no time. Where r²SCAN+rVV10 has a by-product leave within that second, its calculated exit is the further step, and gives no range.", "log10_of_the_precursor's_uptake_on_oxidised Cu_over_that_on_SiO₂": {"r²SCAN+rVV10": ["-10.9 to -6.7", "-9.7 to -2.6", "-8.7 to 0.3"], "rev-vdW-DF2": ["-13.1 to -7.0", "-11.4 to -2.8", "-10.0 to 0.0"], "optB88-vdW": ["-11.1 to -10.1", "-9.9 to -5.3", "-8.9 to -2.1"], "HSE06-D3(BJ)": ["-11.3 to -6.6", "-10.0 to -2.5", "-9.0 to 0.3"], "spread": [3.5, 2.8, 2.4]}, "at_250_C": "By r²SCAN+rVV10, on oxidised Cu the precursor is taken up by reacting (Ru(C₆H₆)(chd) → C₁₂H₁₃Ru* + H*, by C–H scission, and then H₂O leaves to the gas, taking the face's OH with it), at about 10^-6 s⁻¹. On oxidised Cu part of that reaction's way has no calculated top, so the rate may be too high. On oxidised Cu that reaction may have an easier way than the one that is given, so the rate may be too low. On SiO₂ the precursor is taken up by reacting (O–H* + Ru(C₆H₆)(chd) → O–Ru(C₆H₆)(chd·H)*), at very roughly 10^-3 s⁻¹, or at very roughly 10^4 s⁻¹ if that product, which can fall back, is used up at once. On SiO₂ the top is approximate, so the rate is rough. On SiO₂ that reaction may have an easier way than the one that is given, so the rate may be too low. Its calculated uptake is at least tenfold faster on SiO₂ by all 4 methods."}}